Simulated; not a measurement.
{"formula": "KNaSnBr6", "space_group": "P-31c", "property": "Mössbauer parameters", "of": {"nucleus": "119Sn"}, "method": {"name": "r²SCAN+rVV10", "program": "dft", "known_error": "In our tests its isomer shifts missed 27 measured ones by 0.12 mm/s on average, and its splittings were typically a quarter off, and too large for tin(II)."}, "notes": ["The parameters are for atoms at rest. Velocities are for the γ ray of 23.87 keV. The splitting has the sign of eQVzz, for the excited level's tabulated quadrupole moment Q of −132 mb (Stone, IAEA, INDC(NDS)-0833, 2021).", "The isomer shift is against CaSnO₃ or SnO₂, from the density at the nucleus by a straight line that is fitted to the measured shifts of 27 sites. How well it ranks similar crystals hasn't been tested.", "Spin–orbit coupling is left out, which can move the gradients at and beside Sn. In our tests it moved some heavy elements' by next to nothing, and Bi's in Bi₂Se₃ by over half.", "The remaining notes are on the crystal's structure and ground state.", "The gap of a halide in r²SCAN+rVV10 is typically 25 to 35% too narrow, by our tests."], "values": {"sites": {"Sn": {"isomer_shift_mm_per_s": 1.02, "quadrupole_splitting_mm_per_s": 0.03, "Vzz_1e21_V_per_m2": -0.34, "asymmetry": 0, "Vzz_axis": "along c"}}}, "structure": {"cell": {"a": 7.266, "c": 13.295}, "sites": [["K", "2b", 0, 0, 0], ["Na", "2c", "1/3", "2/3", 0.25], ["Sn", "2d", "2/3", "1/3", 0.25], ["Br", "12i", 0.0309, 0.3834, 0.6346]], "relaxed_in": "r²SCAN+rVV10", "starting_structure": "a calculated one from the Alexandria database"}, "ground_state": {"method": "r²SCAN+rVV10", "program": "dft", "energy_above_hull_meV_per_atom": 43, "magnetic_order": "none"}, "notes_on_the_results": {"notes": ["By Löwdin's projections, Sn's valence shell holds 1.16 s and 1.87 p electrons, of which the p orbital along the axis of Vzz holds 0.62 electrons, and the two across it 0.62 each on average. These counts move charge from anions to cations, so they compare only between sites with like neighbours, and to about 0.03 electron. In our tests an imbalance of under 0.2 electron followed the gradient poorly. In a few test crystals an s electron was worth about +3.6 mm/s of shift, and a p electron −0.4."]}, "run_times": {"this_property": ["r²SCAN+rVV10 single point with electric field gradients (18 atoms, 75 k-points): 17 s on 16 vCPUs (Intel Xeon).", "r²SCAN+rVV10 single point (18 atoms, 75 k-points): 15 s on 16 vCPUs (Intel Xeon).", "Together these used 8.5 vCPU-minutes."]}}